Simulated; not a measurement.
{"formula": "La3CuSnSe7", "space_group": "P6_3", "property": "point defect", "of": {"defect": "Zr on La's site"}, "method": {"name": "HSE06 supercell at one k-point, with the atoms held where r²SCAN+rVV10 left them after a search in PBEsol, and corrected for its size", "program": "VASP 6.6.1, with our DFT code for the band gap and the permittivities, and pydefect 0.10.1 for the correction"}, "notes": ["Charges from +1 to −1 were calculated, in a supercell of 48 atoms whose images lie 10.7 Å apart. There, at one mean-value k-point, away from Γ, VASP relaxed eleven defect structures with PBEsol, and then, with r²SCAN+rVV10, the best at each charge that the defect held. A relaxation stops, often at its first step in the second functional, once it is predicted to gain under 4 meV more in the first or 8 meV in the second, and that gain is counted. One that runs out of steps may have up to 50 meV left. The size correction (after Kumagai and Oba) uses a static permittivity of 15.6 to 19.4 by axis.", "Only the nearest neighbours are listed, so longer bonds may be left out.", "The remaining notes are on the crystal's structure and ground state.", "r²SCAN+rVV10 puts Cu's and Ag's filled d levels too high, so such a compound's gap is typically 0.6 to 1.1 eV too narrow, and can close."], "caution": "Some of these results are doubtful; see the notes after them.", "values": {"host_band_gap_eV": 2.18, "stable_charges": [1, 0, -1], "transition_levels": [{"charges": "+1/0", "above_valence_band_eV": 1.67, "below_conduction_band_eV": 0.51}, {"charges": "0/-1", "above_valence_band_eV": 1.92, "below_conduction_band_eV": 0.26}]}, "structure": {"cell": {"a": 10.719, "c": 6.313}, "sites": [["La", "6c", 0.1372, 0.3561, 0], ["Cu", "2a", 0, 0, 0.4624], ["Sn", "2b", "1/3", "2/3", 0.5805], ["Se", "2b", "1/3", "2/3", 0.1865], ["Se", "6c", 0.0858, 0.5702, 0.7452], ["Se", "6c", 0.099, 0.2532, 0.475]], "relaxed_in": "r²SCAN+rVV10", "starting_structure": "a calculated one from the Materials Project"}, "ground_state": {"method": "r²SCAN+rVV10", "program": "our DFT code", "energy_above_hull_meV_per_atom": 0, "magnetic_order": "none"}, "notes_on_the_results": {"notes": ["VASP then ran HSE06 on four of the defect's structures and on the perfect cell, with the atoms held. Those are the states that were stable in r²SCAN or might become so, with any other spin that lay lowest in PBEsol but that neither of the two could hold, and the hybrid hasn't tested any other charge. The valence-band top is the perfect cell's highest level, moved by r²SCAN's step from its k-point to the true top, and the gap of 2.2 eV is HSE06's by our DFT code. These values leave out spin–orbit coupling, which narrows the ground state's gap by 0.08 eV.", "As the Fermi level rises through the gap, the defect's charge goes from +1 to 0, then −1. (+1/0) lies 1.67 eV above the valence-band top and 0.51 eV below the conduction-band bottom. (0/−1) lies 1.92 eV above the valence-band top and 0.26 eV below the conduction-band bottom.", "Counting from the valence-band top, the study from r²SCAN+rVV10's energies, in the same gap, has (+1/0) at 1.65 eV; (0/−1) at 1.73 eV.", "At a charge of +1, it has 8 Se at 2.71 to 3.39 Å and 1 Cu at 3.14 Å, where La had 8 Se at 2.96 to 3.45 Å and 1 Cu at 3.34 Å. At a charge of 0, with one unpaired electron and 83% of the atoms' spin on one Zr, it has 8 Se at 2.83 to 3.44 Å and 1 Cu at 3.33 Å, where La had 8 Se at 2.96 to 3.45 Å and 1 Cu at 3.34 Å. At a charge of −1, it has 7 Se at 2.58 to 3.19 Å and 1 Cu at 3.29 Å, where La had 8 Se at 2.96 to 3.45 Å and 1 Cu at 3.34 Å (of which 1 Se is now 3.77 Å away), and one Se atom has moved 1.1 Å off its site.", "Where Zr has a partly filled d or f shell, its levels are less sure, since its structures and spins come from semilocal functionals, and a hybrid too can misplace such a shell. At a charge of −1 the extra electrons spread widely from each of the search's usual starting structures that settled in PBEsol, whose conduction band lies too low. So four distorted starting structures were relaxed again at a k-point where that band lies 0.25 eV higher. The lowest structure that kept those electrons localised was relaxed in r²SCAN+rVV10 at the usual k-point, and kept them there too."], "on_the_method": {"known_error": "Twenty donors' levels were 0.13 eV from measured ones on average, but the eight deeper than 0.1 eV were 0.3 off and the worst 1.2."}}, "run_times": {"this_property": ["Our DFT code, r²SCAN single point, 2 runs (24 atoms): 25 s (36 k-points) and 38 s (96 k-points) on 4 vCPUs (Intel Xeon 6975P-C).", "Our DFT code, r²SCAN single point with band energies, 3 runs (24 atoms): from 46 s (45 k-points, bands at 4 k-points) to 82 s (36 k-points, bands at 38 k-points) on 4 vCPUs (AMD EPYC), summing to 3.1 min.", "Our DFT code, HSE06 single point with band energies (24 atoms, 36 k-points, bands at 3 k-points): 8.8 min on 32 vCPUs (AMD EPYC).", "Our DFT code, r²SCAN DFPT Γ-point phonons, permittivity and Born charges with their ground state (24 atoms, 45 k-points, further k-points of its own for the field's response): 54 min on 4 vCPUs (AMD EPYC 7R43).", "pydefect, finite-size charge corrections, 16 runs: 2 to 3 s each on 4 vCPUs (AMD EPYC), summing to 40 s.", "Its runs, timed or not, include those on the perfect crystal, and the semilocal search for the defect's structures."]}}